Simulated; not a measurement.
{"formula": "CdAl2Br8", "space_group": "C2/m", "property": "Bader charges", "method": {"name": "r²SCAN+rVV10, with Bader's analysis of the density", "program": "our DFT code", "known_error": "In our tests on over 100 crystals, our DFT code's and VASP's mean charges of an element differed by 0.01 e in the median, and by about 0.3 e at most, in perchlorates, where our DFT code's match a calculation with all the electrons."}, "notes": ["Sites are numbered by element in the order of the structure's list, and are given only where an element's atoms differ by 0.05 e or more.", "A Bader charge is not an oxidation state: in a salt it's usually smaller, and in an alloy it also counts how the atoms share the space.", "Our own script averages the atoms' charges, and gives any maximum of the density on a bond between two like atoms of a non-metal or metalloid to those atoms.", "The remaining notes are on the crystal's structure and ground state.", "The gap of a halide in r²SCAN+rVV10 is typically 25 to 35% too narrow, by our tests."], "caution": "The crystal's structure or ground state is in some doubt; see the notes after the results.", "values": {"mean_charges_e": {"Cd": 1.1, "Al": 2.36, "Br": -0.73}, "charges_of_unlike_sites_e": {"Br1": -0.73, "Br2": -0.78, "Br3": -0.7}, "mean_basin_volumes_Å3": {"Cd": 17.1, "Al": 5.4, "Br": 39.3}}, "structure": {"cell": {"a": 13.517, "b": 8.039, "c": 6.379, "beta": 93.79}, "sites": [["Cd", "2a", 0, 0, 0], ["Al", "4i", 0.1791, 0, 0.6281], ["Br", "4i", 0.1763, 0, 0.2633], ["Br", "4i", 0.3402, 0, 0.7486], ["Br", "8j", 0.0906, 0.2275, 0.75]], "relaxed_in": "r²SCAN+rVV10", "starting_structure": "a calculated one from the Alexandria database"}, "ground_state": {"method": "r²SCAN+rVV10", "program": "our DFT code", "energy_above_hull_meV_per_atom": 7, "magnetic_order": "none"}, "notes_on_the_results": {"notes": ["The remaining notes are on the crystal's structure and ground state.", "The crystal's relaxation moved far from the starting structure.", "The crystal lies 7 meV per atom above another structure of this formula, one from the Materials Project in space group Pc."]}, "run_times": {"this_property": ["Our DFT code, r²SCAN+rVV10 single point with Bader charges (11 atoms, 120 k-points): 26 s on 16 vCPUs (Intel Xeon)."]}}